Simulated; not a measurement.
{"formula": "AgZn6Al2", "space_group": "C2/m", "property": "electric field gradients and quadrupole couplings", "method": {"name": "r²SCAN", "program": "dft", "known_error": "In our tests on 74 crystals, 83 quadrupole couplings of various elements lay typically 10% from the measured ones, and within 25% four times in five, though small ones can be far off."}, "notes": ["The gradients are for atoms at rest. Vzz is the tensor's principal value of largest size. A coupling is the size of eQVzz/h, for the isotope's tabulated quadrupole moment Q (Stone, IAEA, INDC(NDS)-0833, 2021). A site's number counts its element's sites in the structure's order."], "caution": "Some of these results are doubtful; see the notes after them.", "values": {"sites": {"Ag": {"Vzz_1e21_V_per_m2": 5.76, "asymmetry": 0.98}, "Zn1": {"Vzz_1e21_V_per_m2": 4.32, "asymmetry": 0.95, "isotope": "67Zn", "quadrupole_coupling_size_MHz": 12.7, "highest_NQR_line_MHz": 3.4}, "Zn2": {"Vzz_1e21_V_per_m2": 4.92, "asymmetry": 0.56, "isotope": "67Zn", "quadrupole_coupling_size_MHz": 14.5, "highest_NQR_line_MHz": 4.13}, "Al": {"Vzz_1e21_V_per_m2": 2.57, "asymmetry": 0.52, "Vzz_axis": "at 85° to its shortest bond (to Zn)", "isotope": "27Al", "quadrupole_coupling_size_MHz": 9.13, "highest_NQR_line_MHz": 2.61}}}, "structure": {"cell": {"a": 6.956, "b": 11.529, "c": 4.135, "beta": 119.18}, "sites": [["Ag", "2a", 0, 0, 0], ["Zn", "4i", 0.3424, 0, 0.6731], ["Zn", "8j", 0.1587, 0.3462, 0.8335], ["Al", "4h", 0, 0.1485, 0.5]], "relaxed_in": "r²SCAN", "starting_structure": "a calculated one from the Alexandria database"}, "ground_state": {"method": "r²SCAN", "program": "dft", "energy_above_hull_meV_per_atom": 45, "magnetic_order": "none"}, "notes_on_the_results": {"notes": ["By Löwdin's projections, Al's p orbital along the axis of Vzz holds 0.95 electrons, and the two across it 1.10 each on average. These counts move charge from anions to cations, so they compare only between sites with like neighbours, and to about 0.03 electron. In our tests an imbalance of under 0.2 electron followed the gradient poorly.", "At Ag, Zn1 and Zn2, a coarser mesh of k-points may change the gradient by up to a quarter, or by 0.04 × 10²¹ V/m² where it is small.", "Where the asymmetry is near 1, Vzz's sign and axis say little."]}, "run_times": {"this_property": ["r²SCAN single point with electric field gradients, 2 runs (9 atoms): 19 s (1,458 k-points) and 29 s (2,880 k-points) on 16 vCPUs (AMD EPYC).", "r²SCAN single point (9 atoms, 648 k-points): 13 s on 16 vCPUs (AMD EPYC).", "Together these used 16 vCPU-minutes."]}}